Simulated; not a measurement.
{"formula": "LaTm3S6", "space_group": "P2_1/m", "property": "orbital make-up of the electronic states", "method": {"name": "r²SCAN, with Löwdin's projections of the states", "program": "our DFT code", "known_error": "In our tests on 61 crystals, our DFT code and VASP agreed within 0.05 eV on a centre and 1 point on a share nine times in ten, but another choice of orbitals often changes a share by 10 to 60% of itself, and typically moves a centre by 0.1 eV, or by 0.3 for an early metal's d and 0.7 for a metal's p."}, "notes": ["Our DFT code projects the states on free atoms' orbitals, made orthogonal by Löwdin's method, and our own script averages over energy, so counts and shares are approximate.", "A shell's centre is the mean energy of the middle 80% of its filled states, over all its element's atoms, and its marks are the means around their 10% and 90% points. Its count includes its share of the bonds, so a formally empty shell has one too.", "The shares of the highest filled and the lowest empty state are means over any states that are degenerate with them. Those within 0.3 eV can differ, since a flatter band nearby can outweigh that state.", "The rest of the states lies in shells that aren't named, such as most elements' outer s, or in no orbital, as between the atoms. Most metals' empty p shells aren't projected on, so their neighbours' counts and shares take in part of that weight.", "The d shells of La and Tm are wide enough to take in part of the neighbours' states, so their weight in the filled states can be too high.", "The f shell of La is empty in the free atom, so its count is mixed in from other states, and its weight in the filled states depends much on the projection.", "r²SCAN puts the empty f levels of La too low, so their share of the lowest empty states can be too high.", "The remaining notes are on the crystal's structure and ground state.", "Tm is calculated as trivalent, with its 4f electrons held in the core, so their moment and levels are left out. Its PAW file is pslibrary's, regenerated with an added f projector that was set by agreement with VASP.", "Tm's empty 4f level may really lie below the conduction band, and narrow the gap.", "The gap in r²SCAN is typically 20 to 30% too narrow, by our tests."], "structure": {"cell": {"a": 10.996, "b": 3.967, "c": 11.255, "beta": 108.93}, "sites": [["La", "2e", 0.0519, 0.25, 0.1965], ["Tm", "2e", 0.1614, 0.25, 0.5885], ["Tm", "2e", 0.4464, 0.25, 0.3338], ["Tm", "2e", 0.6783, 0.25, 0.0009], ["S", "2e", 0.1227, 0.25, 0.9635], ["S", "2e", 0.3921, 0.25, 0.5556], ["S", "2e", 0.478, 0.25, 0.1111], ["S", "2e", 0.7276, 0.25, 0.7693], ["S", "2e", 0.8003, 0.25, 0.2514], ["S", "2e", 0.918, 0.25, 0.5902]], "relaxed_in": "r²SCAN", "starting_structure": "a calculated one from the Materials Project"}, "values": {"filled_shells": {"La 5d": {"electrons_per_atom": 1.7, "centre_eV": null, "lower_mark_eV": null, "upper_mark_eV": -1.2}, "La 4f": {"electrons_per_atom": 0.2, "centre_eV": -1.72, "lower_mark_eV": -4.5, "upper_mark_eV": -0.7}, "Tm 5d": {"electrons_per_atom": 1.8, "centre_eV": null, "lower_mark_eV": null, "upper_mark_eV": -1.3}, "S 3p": {"electrons_per_atom": 4.7, "centre_eV": -2.23, "lower_mark_eV": -3.7, "upper_mark_eV": -0.9}}, "shares_within_0.3_eV_of_the_valence_band_top_percent": {"S 3p": 92, "Tm 5d": 3, "La 4f": 1, "La 5d": 1, "the rest": 3}, "shares_within_0.3_eV_of_the_conduction_band_bottom_percent": {"La 5d": 42, "Tm 5d": 38, "S 3p": 11, "La 4f": 4, "the rest": 6}, "shares_of_the_highest_filled_state_percent": {"S 3p": 96, "Tm 5d": 1, "the rest": 3}, "shares_of_the_lowest_empty_state_percent": {"La 5d": 41, "Tm 5d": 39, "S 3p": 11, "La 4f": 2, "the rest": 7}}, "ground_state": {"method": "r²SCAN", "program": "our DFT code", "energy_above_hull_meV_per_atom": 0, "magnetic_order_without_4f_moments": "none"}, "notes_on_the_results": {"notes": ["Part of La 5d lies far down, among the s bands, which pull its lower mark down to −11.8 eV, and can pull its centre too, which comes out at −3.58 eV, so neither is given as a value.", "Part of Tm 5d lies far down, among the s bands, which pull its lower mark down to −11.9 eV, and can pull its centre too, which comes out at −3.80 eV, so neither is given as a value.", "Energies are from the valence-band top, and states are counted down to −12 eV, or −17 for La 5d, Tm 5d and S 3p. A shell may have gaps between its marks, so its centre is a mean and needn't be a level. Weight in a distant band can pull a mark far out, and the centre too."]}, "run_times": {"this_property": ["Our DFT code, r²SCAN single point with density of states (20 atoms, 63 k-points, 504-point k-mesh for the density of states): 60 s on 16 vCPUs (AMD EPYC)."]}}